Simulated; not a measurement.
{"formula": "MgHfRh2", "space_group": "P4/mmm", "property": "plasma frequency and Fermi velocity", "method": {"name": "r²SCAN", "program": "The DFT code and BoltzTraP2 26.3.1", "known_error": "In our tests on 28 metals, its plasma frequencies missed the measured ones by 13% in the median and were mostly too high, most of all in the magnets Fe and FeSn, at 1.7 and 2.6 times the measured."}, "notes": ["BoltzTraP2 interpolated the bands from 5082 irreducible k-points. The sums over the Fermi surface are at 300 K, without spin–orbit coupling. The plasma frequency is Drude's, unscreened. All electrons are taken to have one mean free path λ, which isn't calculated. Correlations that make electrons heavier are left out."], "structure": {"cell": {"a": 3.209, "c": 6.232}, "sites": [["Mg", "1a", 0, 0, 0], ["Hf", "1b", 0, 0, 0.5], ["Rh", "2h", 0.5, 0.5, 0.2527]], "relaxed_in": "r²SCAN", "starting_structure": "a calculated one from the Open Quantum Materials Database"}, "values": {"plasma_frequency_eV": 2.76, "rms_fermi_velocity_1e5_m_per_s": 4.18, "resistivity_times_mean_free_path_1e-16_ohm_m2": 31.5, "lowest_plasma_frequency_eV": 2.62, "highest_plasma_frequency_eV": 2.83, "resistivity_times_mean_free_path_along_best_axis_1e-16_ohm_m2": 28.3, "resistivity_times_mean_free_path_along_worst_axis_1e-16_ohm_m2": 40.8}, "ground_state": {"method": "r²SCAN", "program": "dft", "energy_above_hull_meV_per_atom": 15, "magnetic_order": "none"}, "notes_on_the_results": {"notes": ["The plasma frequency is 2.83 eV in the ab plane and 2.62 along c, with a root mean square of 2.76. On their own k-mesh, these sums have 0.27 states per eV and atom at the Fermi level.", "The resistivity times λ is 28.3 × 10⁻¹⁶ Ω m² in the ab plane and 40.8 along c, with a harmonic mean of 31.5.", "The remaining notes are on the crystal's structure and ground state.", "The crystal lies 15 meV per atom above another structure of this formula, one from the Materials Project in space group Fm-3m."]}, "run_times": {"this_property": ["r²SCAN single point with band energies, 7 runs (4 atoms, 648 k-points): from 8 s (bands at 126 k-points) to 14 s (bands at 720 k-points) on 4 vCPUs (AMD EPYC), summing to 78 s.", "r²SCAN single point with band energies, 4 runs (4 atoms, 648 k-points): from 8 s to 14 s (both of those: bands at 1,694 k-points) on 16 vCPUs (AMD EPYC), summing to 45 s.", "BoltzTraP2, band interpolation and Boltzmann transport, 4 runs (4 atoms): from 11 s (5 bands, 720 irreducible k-points) to 25 s (5 bands, 1,848 irreducible k-points) on 4 vCPUs (AMD EPYC), summing to 63 s.", "BoltzTraP2, band interpolation and Boltzmann transport (4 atoms, 5 bands, 5,082 irreducible k-points): 2.2 min on 32 vCPUs (AMD EPYC).", "Together these used 93 vCPU-minutes."]}}